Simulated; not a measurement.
{"formula": "Pd2CuAg", "space_group": "R-3m", "property": "optical response and colour of a metal", "method": {"name": "r²SCAN", "program": "dft", "known_error": "In our tests on 21 metals, its reflectance near 633 nm missed the measured one by 4 percentage points in the median, but by 19 to 28 in copper, TiN and AuAl₂, and in an earlier test by 38 in VN."}, "notes": ["The spectrum is that of independent particles, without local fields or spin–orbit coupling. The free electrons' damping isn't calculated, but taken as 0.1 eV. The transitions between bands are smeared by 0.1 eV, and their lifetimes, which would smooth peaks and dips, are left out.", "A reflectance is a flat surface's at normal incidence, and the colour is that of its mirror reflection in daylight. They and ε are means over polarisations. The film is free-standing and has that mean ε, and the sunlight is AM1.5G. The sphere is far smaller than the wavelength, and a value for a range is a mean over photon energy.", "r²SCAN puts the filled d bands of Cu and Ag too high, so any transitions from them begin too low, in a true metal by some tenths of an eV.", "The lowest plasmon is taken as the first energy at which ε₁ rises through zero with an ε₂ under 2, or under 5 if that zero is sharp."], "structure": {"cell": {"a": 2.775, "c": 26.405}, "sites": [["Pd", "6c", 0, 0, 0.2556], ["Cu", "3a", 0, 0, 0], ["Ag", "3b", 0, 0, 0.5]], "relaxed_in": "r²SCAN", "starting_structure": "a calculated one from the Alexandria database"}, "values": {"unscreened_plasma_energy_of_free_electrons_eV": 6.38, "least_unscreened_plasma_energy_over_polarisations_eV": 5.78, "polarisation_of_plasmon_and_onset": "across c", "lowest_plasmon_eV": null, "interband_onset_eV": null, "reflectance_percent": {"450 nm": 56, "550 nm": 61, "633 nm": 63, "650 nm": 63}, "permittivity_at_633_nm": {"ε1": -8.4, "ε2": 17}, "interband_ε2": {"0.5 eV": 29, "0.75 eV": 31, "1 eV": 27, "1.25 eV": 23, "1.5 eV": 20, "2 eV": 16, "3 eV": 9.7, "5 eV": 5.3}, "plasmonic_quality_−ε1/ε2_at_633_nm": 0.49, "colour_CIELAB": {"L*": 82, "a*": 0, "b*": 4, "C*": 4}, "sunlight_absorbed_by_an_opaque_piece_percent": 33, "daylight_through_a_10_nm_film_percent": 27, "width_of_hyperbolic_range_eV": 0.0, "absorption_of_a_small_sphere_in_water_um2_per_um3": {"400 to 700 nm": 20, "700 to 1350 nm": 5.0}, "mean_interband_ε2_from_800_to_2500_nm": 26}, "ground_state": {"method": "r²SCAN", "program": "dft", "energy_above_hull_meV_per_atom": 27, "magnetic_order": "none"}, "notes_on_the_results": {"notes": ["The free electrons' plasma energy is 6.38 eV (6.7 across c and 5.8 along c). The plasmon is given for light polarised across c, where the crystal conducts best. That polarisation's ε₁ first rises through zero at 7.34 eV, but with an ε₂ of 2.4 that is too damped to count as a plasmon. With such a loss a zero counts only if its width is under a fifth of its energy, and this one's width is 4.14 eV. That polarisation has no plasmon up to 24 eV.", "For light polarised across c, the ε₂ of the transitions between bands is already over 1 at 0.3 eV, the lowest energy that is looked at, so no onset is given.", "At 633 nm, depending on the polarisation, it reflects 61% across c and 65% along c, a contrast of 4 points.", "The absorption of a small sphere of it in water has no strong, clear peak between 0.5 and 5 eV, but rises to 90 μm² per μm³ by 5 eV. The sphere's plasmon needs ε₁ near −3.5 and a small ε₂.", "From 7.25 eV to 7.33 eV, ε₁ is negative for one polarisation and positive for another. But to count as hyperbolic it has to be larger in size than ε₂ in both, and no such range is 0.05 eV wide. Within that stretch it comes nearest at 7.29 eV, where ε is −0.06 + 2.4i across c and 0.05 + 2.2i along c."]}, "run_times": {"this_property": ["r²SCAN single point with independent-particle optics (4 atoms, 1,024 k-points, 69 bands, k·p interpolation between the k-points): 59 s on 4 vCPUs (AMD EPYC)."]}}